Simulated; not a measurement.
{"material": "amorphous C₈₆H₁₄ at 2.292 g/cm³", "nominal_atomic_percent": {"C": 86.0, "H": 14.0}, "how_its_cells_were_made": "Learned potentials (NEPs) cooled 6 melts of about 114 atoms (starting temperature 4000 K) at 140 to 560 K/ps, at the stated density. Of several coolings of each, the amorphous one of lowest energy was annealed by the learned potential PET-MAD. The amorphous ones were 4 from NEP89. VASP, in r²SCAN+rVV10 without spin, then relaxed each glass's atoms at 0 K. Springs hindered gas molecules from forming while it was hot. The density is an input. So fast a quench leaves far more dangling bonds than a real film has, and the composition may really crystallise or unmix.", "cell": "Number 1 of 4. One cell's values scatter about the glass's.", "atoms_in_the_cell": {"C": 97, "H": 16}, "structure": {"method": "A learned potential's quench, last relaxed in r²SCAN+rVV10 by our DFT code.", "cubic_cell_side_angstrom": 9.494, "positions_angstrom": {"C": [[0.14, 4.39, 0.91], [0.38, 3.68, 8.05], [6.61, 3.93, 7.29], [4.61, 3.3, 0.61], [5.85, 9.34, 9.4], [8.3, 4.38, 1.16], [2.95, 0.62, 1.56], [2.3, 2.25, 7.28], [3.66, 1.59, 6.94], [1.42, 8.31, 6.7], [1.25, 8.82, 8.15], [6.21, 1.28, 1.93], [7.52, 3.17, 6.2], [1.48, 3.54, 4.38], [2.32, 1.76, 8.54], [8.23, 0.79, 9.36], [4.84, 2.68, 8.72], [5.35, 4.88, 2.19], [2.79, 8.16, 4.71], [6.5, 5.47, 7.62], [2.16, 3.02, 2.02], [6.93, 1.48, 3.12], [1.9, 0.85, 5.09], [7.95, 0.86, 5.12], [9.1, 6.57, 3.58], [1.29, 1.72, 9.49], [0.96, 8.07, 9.41], [6.28, 2.24, 9.11], [1.51, 5.72, 8.65], [3.35, 5.97, 3.07], [2.44, 9.14, 5.74], [6.78, 5.66, 8.98], [2.94, 0.3, 2.95], [8.17, 8.77, 2.97], [6.26, 6.6, 5.44], [1.27, 6.75, 0.08], [2.01, 4.63, 6.43], [5.53, 7.74, 7.62], [8.91, 5.07, 5.44], [3.13, 8.44, 3.4], [3.96, 4.87, 2.24], [2.41, 2.67, 3.53], [8.59, 7.5, 5.95], [6.08, 5.75, 3.1], [5.74, 5.72, 4.51], [5.88, 3.98, 1.13], [9.24, 1.77, 9.09], [8.74, 3.65, 5.75], [7.39, 7.41, 5.09], [3.86, 1.48, 8.49], [6.7, 6.91, 0.07], [1.32, 3.36, 6.87], [6.22, 0.02, 1.35], [9.28, 5.26, 4.07], [0.01, 8.54, 6.06], [8.75, 2.85, 8.44], [4.8, 2.36, 6.44], [2.41, 1.24, 3.87], [3.46, 7.34, 2.55], [7.09, 1.86, 5.71], [3.77, 7.78, 1.22], [5.68, 1.59, 5.76], [0.61, 4.27, 3.4], [7.34, 7.21, 1.36], [2.59, 6.89, 5.19], [2.0, 6.94, 6.49], [2.81, 5.75, 4.39], [7.73, 0.53, 3.76], [9.21, 0.41, 5.74], [3.56, 9.09, 0.72], [8.81, 6.11, 6.35], [5.95, 6.56, 6.89], [7.26, 3.32, 8.61], [6.92, 6.71, 2.69], [3.83, 0.13, 6.39], [3.45, 3.79, 1.45], [6.82, 0.89, 8.78], [5.89, 2.44, 1.1], [0.68, 1.4, 5.56], [6.09, 7.95, 8.87], [7.8, 7.41, 3.67], [1.95, 5.8, 7.27], [0.95, 3.99, 2.09], [0.27, 8.76, 1.04], [7.12, 4.42, 0.24], [2.27, 4.61, 5.09], [0.12, 8.44, 2.39], [4.28, 8.68, 7.57], [4.34, 0.06, 8.94], [0.55, 2.89, 5.52], [5.1, 3.47, 7.36], [7.43, 8.71, 1.61], [0.57, 7.24, 2.93], [5.02, 0.29, 5.38], [8.49, 9.31, 0.71], [0.77, 4.56, 9.03], [2.04, 1.74, 1.22]], "H": [[1.5, 6.78, 2.72], [4.42, 4.32, 7.23], [8.03, 4.1, 2.17], [5.04, 4.97, 4.85], [4.72, 0.33, 4.34], [3.5, 7.93, 7.72], [6.9, 0.74, 7.7], [0.54, 0.13, 8.06], [8.37, 6.86, 1.22], [4.16, 7.04, 0.53], [2.19, 9.3, 8.41], [5.71, 8.95, 5.46], [6.88, 2.47, 3.56], [3.44, 2.98, 3.76], [1.02, 6.35, 1.05], [8.79, 5.86, 7.4]]}}, "density": {"method": "It's an input.", "g_per_cm3": 2.29}, "pressure": {"method": "The static pressure at that density, in r²SCAN+rVV10 by our DFT code.", "known_error": "It was within 1.5 GPa of VASP's in 19 films. It depends on the quench, and isn't a prediction of a deposited film's stress.", "gpa": -0.1}, "thermal_conductivity": {"method": "Calculated by the harmonic theory of Allen and Feldman, in r²SCAN+rVV10 without spin, by our plane-wave PAW DFT code. That relaxed the cell's atoms again at its volume, to 0.003 eV/Å, and found its force constants by perturbation theory, at 500 eV and the k-point (¼, ¼, ¼). They were interpolated to 4×4×4 wavevectors. The long-ranged forces of the Born charges are left out in this cell, where the filled and empty levels at that k-point, which may be a defect's, lie within 0.5 eV, and the levels there are smeared by 0.05 eV. A mode's diffusivity sums its couplings to the others by the heat flux, and we gave that sum's delta function a Gaussian's standard deviation of 2.6 meV, which is four spacings of the lower half of the modes. The modes have Bose–Einstein statistics, and the structure is frozen at every temperature. Anharmonicity, the long free paths of sound waves, any electrons' heat and a film's interfaces are left out.", "known_error": "It failed its check, and can read far too low. For 17 films of silicon nitride, silicon and carbon at room temperature, it gave a median 0.7 of the measured value, and 0.4 to 1.0 for eight in ten. It told them apart no better than one constant does. Hydrogenated silicon came out at a third of the measured value, and a bulk diamond-like carbon at under a tenth. Three carbon films read 0.8 to 1.5 at room temperature, and 0.4 to 0.9 at 100 K.", "cautions": ["Some of these results are doubtful; see the notes after them."], "at_300_k_w_per_m_k": 1.6, "along_x_y_and_z_at_300_k_w_per_m_k": [1.17, 1.92, 1.7], "by_temperature_w_per_m_k": {"100 K": 0.413, "150 K": 0.744, "200 K": 1.07, "250 K": 1.35, "300 K": 1.6, "400 K": 1.96, "500 K": 2.2, "600 K": 2.36}, "notes_on_the_results": {"cautions": ["In this cell, halving or doubling the Gaussian changes the value at 100 K by 27%."]}}, "notes_on_the_results": {"remarks": ["2 of the 6 melts ended with crystallites or stacked layers, and are left out."]}, "run_times": ["r²SCAN+rVV10 relaxation, perturbation theory and Allen–Feldman sums in our DFT code (113 atoms): 376 s on 16 vCPUs (AMD EPYC)."]}